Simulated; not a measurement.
{"formula": "Ba3V2O7", "space_group": "I4/mmm", "property": "lattice thermal conductivity", "of": {"temperature_K": 300}, "method": {"name": "harmonic phonons by finite displacements in r²SCAN+U", "program": "Our DFT code for the forces and phonopy 4.13 for the interpolation, with our own scripts for the force constants and sums", "known_error": "In our tests of r²SCAN, 11 of 136 crystals with a measured structure had an imaginary mode, and in 7 crystals whose lowest mode was at 20i to 73i cm⁻¹, VASP's lay within 9 cm⁻¹ of it."}, "notes": ["Its magnetic state has less symmetry than its space group, as has any distortion that comes with it, which can split modes, and where it makes two kinds of one named point, the softer is listed.", "Wavevectors q are in the reciprocal axes of the conventional cell.", "The remaining notes are on the crystal's structure and ground state.", "r²SCAN+U can choose the wrong magnetic order, or give one to a crystal that really has none.", "A U can give moments to a compound with one d electron that really has none, as it does the metal SrVO₃, and VO₂, whose ions really pair."], "caution": "Some of these results are doubtful; see the notes after them.", "structure": {"cell": {"a": 4.03, "c": 20.74}, "sites": [["Ba", "2a", 0, 0, 0], ["Ba", "4e", 0, 0, 0.1796], ["V", "4e", 0, 0, 0.4054], ["O", "2b", 0, 0, 0.5], ["O", "4e", 0, 0, 0.3169], ["O", "8g", 0, 0.5, 0.0938]], "relaxed_in": "r²SCAN+U (U = 1 eV on V)", "starting_structure": "a calculated one from the Open Quantum Materials Database"}, "values": {"conductivity_W_per_m_K": null}, "ground_state": {"method": "r²SCAN+U", "program": "our DFT code", "energy_above_hull_meV_per_atom": 52, "magnetic_order": "antiferromagnetic"}, "notes_on_the_results": {"notes": ["No conductivity was calculated, since the Boltzmann equation needs every phonon to be real.", "There are imaginary modes at 5 of the 5 wavevectors that were calculated. The lowest calculated mode is 96i cm⁻¹ at q = (1/2, 1/2, 0). It has 61% of its kinetic energy on V and 37% on O, and moves the atoms mostly along c. O moves furthest. So the crystal would distort at 0 K, unless zero-point motion prevents it. Heat can make such a structure stable, which harmonic phonons can't show.", "The remaining notes are on the crystal's structure and ground state.", "The lowest calculated mixture of competing phases rests on the fitted energy of V, with which that metal's compounds are usually off by 0.1 eV for each of its atoms, and seldom by over 0.3. Alloys and other metal-rich compounds of V are left out in r²SCAN+U, and one of them might lower the mixture."]}, "run_times": {"this_property": ["Our DFT code, r²SCAN+U single point, 54 runs (spin-polarised): from 26 s (24 atoms, 160 k-points) to 18 min (48 atoms, 80 k-points) on 16 vCPUs, summing to 2.7 h.", "Our DFT code, PBEsol+U single point, 4 runs (24 atoms, spin-polarised): from 7 s (24 k-points, light settings) to 13 s (32 k-points) on 4 vCPUs (AMD EPYC), summing to 40 s.", "Our DFT code, PBEsol+U single point, 2 runs (24 atoms, spin-polarised): 12 s (128 k-points) and 13 s (160 k-points) on 16 vCPUs (AMD EPYC).", "Our DFT code, PBEsol+U search for the lowest filling of the orbitals, 2 runs (24 atoms, 15 k-points, spin-polarised, light settings): 6 to 75 s each on 4 vCPUs (AMD EPYC).", "Our DFT code, PBEsol+U relaxation (24 atoms, 75 k-points, spin-polarised, 6 steps): 13 s on 16 vCPUs (AMD EPYC).", "Our DFT code, PBEsol+U single point with band energies, 3 runs (24 atoms, 128 k-points, spin-polarised): from 14 s (bands at 23 k-points) to 22 s (bands at 83 k-points) on 16 vCPUs (AMD EPYC), summing to 55 s.", "Our DFT code, PBEsol+U DFPT permittivity and Born charges with their ground state (24 atoms, 128 k-points, 256-point k-mesh for the field's response in a reduced basis, spin-polarised): 7.1 min on 32 vCPUs (AMD EPYC).", "phonopy, phonon spectrum and thermal properties from given force constants (12 atoms): 3 s on 4 vCPUs (AMD EPYC).", "phonopy, phonon density of states from given force constants (12 atoms): 2 s on 4 vCPUs (AMD EPYC).", "Together these used 48 vCPU-hours."]}}